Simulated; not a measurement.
{"formula": "Ni3S8", "space_group": "R-3", "property": "Bader charges", "method": {"name": "r²SCAN, with Bader's analysis of the density", "program": "our DFT code", "known_error": "In our tests on over 100 crystals, our DFT code's and VASP's mean charges of an element differed by 0.01 e in the median, and by about 0.3 e at most, in perchlorates, where our DFT code's match a calculation with all the electrons."}, "notes": ["Sites are numbered by element in the order of the structure's list, and are given only where an element's atoms differ by 0.05 e or more.", "A Bader charge is not an oxidation state: in a salt it's usually smaller, and in an alloy it also counts how the atoms share the space.", "Our own script averages the atoms' charges, and gives any maximum of the density on a bond between two like atoms of a non-metal or metalloid to those atoms.", "Electrons between the atoms, as in an electride, count as an atom's unless the density has a maximum there.", "The remaining notes are on the crystal's structure and ground state.", "Without a U, r²SCAN can turn an insulating sulfide or selenide with moments into a metal, as r²SCAN did GaV₄S₈ in our tests, though most such metals had no gap in HSE06 either.", "r²SCAN can give a metal moments that are too large, or that the real one lacks, and can choose the wrong order."], "caution": "The crystal's structure or ground state is in some doubt; see the notes after the results.", "structure": {"cell": {"a": 8.011, "c": 9.628}, "sites": [["Ni", "9d", 0.5, 0, 0.5], ["S", "6c", 0, 0, 0.1074], ["S", "18f", 0.0283, 0.267, 0.3678]], "relaxed_in": "r²SCAN", "starting_structure": "a calculated one from the Alexandria database"}, "values": {"mean_charges_e": {"Ni": 0.77, "S": -0.29}, "charges_of_unlike_sites_e": {"S1": -0.34, "S2": -0.27}, "mean_basin_volumes_Å3": {"Ni": 10.1, "S": 18.5}}, "ground_state": {"method": "r²SCAN", "program": "our DFT code", "energy_above_hull_meV_per_atom": 55, "magnetic_order": "ferrimagnetic", "kind_of_order_is_decided_in_this_method": false}, "notes_on_the_results": {"notes": ["The remaining notes are on the crystal's structure and ground state.", "The magnetic order is undecided, since most of the net moment is that of Ni spins, alone or in chains or layers, on which the other spins' couplings largely cancel, and no order was obtained that differs only in that these alternate.", "In its magnetic order, a distortion strains the crystal by up to 0.3% and shifts atoms by up to 0.01 Å, which is averaged out in the structure that is given."]}, "run_times": {"this_property": ["Our DFT code, r²SCAN single point with Bader charges (11 atoms, 490 k-points, spin-polarised): 86 s on 16 vCPUs (AMD EPYC)."]}}